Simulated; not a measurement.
{"formula": "Sr3MnSb2O9", "space_group": "P-3m1", "property": "magnetic ground state among collinear orders", "method": {"name": "r²SCAN+U (U = 1.7 eV on Mn)", "program": "dft", "known_error": "On oxides and halides with a U in our tests, it told rightly whether a magnet has a net moment or is an antiferromagnet in 158 of 184, missed measured ordered moments by 0.3 μB on average, and gave an order to 10 of 11 that really have none. Its competing phases and elements may have used one too. Put on one zero, their energies agreed within 0.13 meV per atom in nine of ten, but about one magnetic run in fifty ended in another state."}, "notes": ["The moments are spins alone, and a site's is that within a sphere whose radius is about 0.4 of its atom's shortest bond.", "The values with spin–orbit coupling rest on a further run, with no atom moved and the spins started along c. All the others leave it out."], "caution": "Some of these results are doubtful; see the notes after them.", "structure": {"cell": {"a": 5.695, "c": 7.021}, "sites": [["Sr", "1a", 0, 0, 0], ["Sr", "2d", "1/3", "2/3", 0.3489], ["Mn", "1b", 0, 0, 0.5], ["Sb", "2d", "1/3", "2/3", 0.8303], ["O", "3e", 0.5, 0, 0], ["O", "6i", 0.1704, 0.8296, 0.6778]], "relaxed_in": "r²SCAN+U (U = 1.7 eV on Mn)", "starting_structure": "a calculated one from the Alexandria database"}, "values": {"magnetic_order": "antiferromagnetic", "kind_of_order_is_decided_in_this_method": true, "net_moment_μB_per_formula_unit": 0.0, "site_moments_μB": {"Mn": [4.11, -4.11]}, "with_spin_orbit": {"sizes_of_spin_moments_μB": {"Mn": 4.1}}, "without_it_on_the_same_k_points": {"sizes_of_spin_moments_μB": {"Mn": 4.1}}, "list_of_orders": [{"order": "the ground state's order (spins opposed in 2/3 of the Mn–Mn pairs at 5.70 Å and all at 7.02 Å)", "energy_meV_per_magnetic_atom": -25}, {"order": "spins opposed in 2/3 of the Mn–Mn pairs at 5.70 Å and none at 7.02 Å", "energy_meV_per_magnetic_atom": -23}, {"order": "spins opposed in none of the Mn–Mn pairs at 5.70 Å and all at 7.02 Å", "energy_meV_per_magnetic_atom": -1.3}, {"order": "parallel spins", "energy_meV_per_magnetic_atom": 0}]}, "ground_state": {"method": "r²SCAN+U", "program": "dft", "energy_above_hull_meV_per_atom": 26}, "notes_on_the_results": {"notes": ["By their coarse meshes of k-points, the list's energies can be several meV off.", "Spins are opposed in 2/3 of the Mn–Mn pairs at 5.69 Å and in all at 7.02 Å. The spins form alternating (011) layers, 4.0 Å apart.", "This is the lowest state found from four collinear starts. The list's distances and energies, per Mn, are from rougher runs with fewer k-points, on the structure relaxed from parallel spins. With the two compared states relaxed and with the full k-points, this state lies 26 meV per Mn below parallel spins.", "By our own fit to the orders' energies, the Mn–Mn pairs at 5.70 Å favour opposed spins, yet this order has 1/3 of them parallel. So a non-collinear order, which this search leaves out, may be lower.", "The electrons with a U may settle in several states, and this is the lowest that a search found in this cell.", "The crystal comes out as a metal with its U, which suits insulators: a U favours moments, and an order of charges or orbitals that would open a gap can be missed."]}}